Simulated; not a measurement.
{"formula": "C3H9Cl2CuNO2", "space_group": "P2_1/c", "property": "relaxed structure and formation energy", "method": {"name": "r²SCAN+rVV10", "program": "dft", "known_error": "On molecular and organic crystals with hydrogen in our tests, none with a Hubbard U, it put 14 formation energies 0.1 eV per atom below their measured enthalpies, and made volumes 5% too small, on average. Its competing phases and elements may have used any of our builds. Put on one zero, their energies agreed within 0.13 meV per atom in nine of ten, but about one magnetic run in fifty ended in another state."}, "notes": ["The hull is built from a list of measured and predicted phases of these elements, in the same method. Most of those were relaxed by a learned potential and then loosely by DFT, which in a few left the potential's cell as it was.", "In our tests the cohesive energies of 22 transition metals missed by 0.4 eV per atom on average, and a compound carries its elements' errors in proportion.", "The formation energy leaves out zero-point energy, which matters with so much hydrogen.", "An organic compound can lie far above the hull and still keep, since its bonds change only over high barriers.", "The groups are judged by their atoms' distances, and leave out bonds to metals.", "A label such as H1 counts that element's sites, in the structure's order.", "The formation energy is relative to N₂ molecules, H₂ molecules, fcc Cu, graphite, O₂ molecules and Cl₂ molecules.", "Our list of phases has no other structure of this formula, so none was compared.", "r²SCAN binds monovalent Cu in oxides too weakly against divalent Cu and the metal, by about 0.1 eV for each Cu atom in our test against measurement. So it makes Cu₂O unstable against CuO and Cu, though the real one is stable. r²SCAN binds monovalent Cu in halides too weakly against divalent Cu and the metal, by 0.3 to 0.5 eV for each Cu atom in our tests against measurement. So it makes the real CuCl, CuBr and CuI unstable, and halides with less Cu too stable.", "Without a U, the gap in r²SCAN+rVV10 of a compound with moments on an open d shell can be several times too narrow.", "r²SCAN+rVV10 can choose the wrong magnetic order, or give one to a crystal that really has none."], "caution": "Some of these results are doubtful; see the notes after them.", "structure": {"cell": {"a": 9.053, "b": 12.32, "c": 6.827, "beta": 98.66}, "sites": [["N", "4e", 0.1535, 0.054, 0.0927], ["H", "4e", -0.0057, 0.1085, 0.2629], ["H", "4e", 0.0403, 0.1853, 0.9488], ["H", "4e", 0.1136, 0.002, 0.371], ["H", "4e", 0.1592, 0.1125, 0.8072], ["H", "4e", 0.1833, 0.1364, 0.3634], ["H", "4e", 0.2246, 0.5981, 0.68], ["H", "4e", 0.2387, 0.1997, 0.0017], ["H", "4e", 0.4798, 0.5199, 0.2398], ["H", "4e", 0.4744, 0.1157, 0.3895], ["Cu", "4e", 0.3733, 0.6929, 0.3544], ["C", "4e", 0.1079, 0.0764, 0.2839], ["C", "4e", 0.147, 0.1434, 0.9532], ["C", "4e", 0.2209, 0.5377, 0.5623], ["O", "4e", 0.2765, 0.556, 0.4073], ["O", "4e", 0.4823, 0.0941, 0.2528], ["Cl", "4e", 0.2137, 0.7045, -0.0037], ["Cl", "4e", 0.4675, 0.1667, 0.688]], "relaxed_in": "r²SCAN+rVV10", "before_relaxation": {"source": "a measured one from the Crystallography Open Database", "space_group": "P2_1/c", "cell": {"a": 9.264, "b": 12.507, "c": 6.949, "beta": 98}, "sites": [["N", "4e", 0.1601, 0.0554, 0.1059], ["H", "4e", 0.0154, 0.1046, 0.2741], ["H", "4e", 0.0668, 0.1805, 0.9617], ["H", "4e", 0.1141, 0.0108, 0.366], ["H", "4e", 0.1708, 0.1165, 0.8439], ["H", "4e", 0.1773, 0.127, 0.3645], ["H", "4e", 0.2199, 0.5901, 0.6638], ["H", "4e", 0.2363, 0.1921, 0.0138], ["H", "4e", 0.471, 0.5335, 0.244], ["H", "4e", 0.495, 0.1119, 0.364], ["Cu", "4e", 0.3616, 0.6917, 0.3608], ["C", "4e", 0.1127, 0.0762, 0.2936], ["C", "4e", 0.1583, 0.1436, 0.9698], ["C", "4e", 0.217, 0.5366, 0.5703], ["O", "4e", 0.2681, 0.5568, 0.4165], ["O", "4e", 0.4997, 0.0942, 0.2502], ["Cl", "4e", 0.2062, 0.7065, 0.0037], ["Cl", "4e", 0.4828, 0.1704, 0.6847]]}}, "values": {"formation_energy_eV_per_atom": -0.535, "energy_above_hull_meV_per_atom": 152, "cohesive_energy_eV_per_atom": 3.95, "band_gap_eV": 1.36, "gap_is_direct": true, "least_direct_gap_eV": 1.36, "density_g_per_cm3": 1.99, "volume_Å3_per_atom": 10.46, "magnetic_order": "ferromagnetic", "kind_of_order_is_decided_in_this_method": false, "net_moment_μB_per_formula_unit": 1.0, "covalent_groups_of_non_metals_per_formula_unit": {"C3H7NO": 1, "H2O": 1}, "dimensions_of_bonding": 1, "is_polar": false, "nearest_neighbours_Å": {"H–O": 0.98, "H–C": 1.09, "C–O": 1.26, "N–C": 1.32, "Cu–O": 1.96, "H–Cl": 2.14, "Cu–Cl": 2.25}, "neighbours": {"N": "3 C (1 at 1.32 and 2 at 1.45 Å)", "H1, H2, H3, H4, H5, H6 and H7": "1 C at 1.09 Å", "H8": "1 O at 0.98 Å, facing 1 Cl at 2.33 Å (O–H···Cl 161°)", "H9": "1 O at 0.98 Å, facing 1 Cl at 2.14 Å (O–H···Cl 177°)", "Cu": "2 O at 1.96 and 2.00 Å (83° apart) and 3 Cl (1 at 2.25, 1 at 2.30 and 1 at 2.65 Å) [CuO₂Cl₃ square pyramid]", "C1 and C2": "3 H at 1.09 Å and 1 N at 1.45 Å", "C3": "1 H at 1.09 Å, 1 O at 1.26 Å and 1 N at 1.32 Å (O–C–N 123°)", "O1": "1 C at 1.26 Å and 1 Cu at 1.96 Å (C–O–Cu 124°)", "O2": "2 H at 0.98 Å (106° apart) and 1 Cu at 2.00 Å", "Cl1": "2 Cu at 2.25 and 2.65 Å (98° apart)", "Cl2": "1 H at 2.14 Å (bonded to another atom) and 1 Cu at 2.30 Å"}, "shortest_distances_of_other_pairs_Å": {"Cu–C": 2.86, "Cu–Cu": 3.69}, "lowest_mixture_of_other_formulas": [{"formula": "(H3O)Cl·2H2O", "space_group": "Cc", "share_of_atoms": 0.407, "formation_energy_eV_per_atom": -1.036, "structure_is_from": "the Materials Project"}, {"formula": "NH4Cl", "space_group": "P-43m", "share_of_atoms": 0.333, "formation_energy_eV_per_atom": -0.706, "structure_is_from": "the Materials Project"}, {"formula": "C", "share_of_atoms": 0.162}, {"formula": "Cu", "share_of_atoms": 0.042}, {"formula": "Cu3Cl4", "space_group": "I-42m", "share_of_atoms": 0.032, "formation_energy_eV_per_atom": -0.725, "structure_is_from": "OQMD"}, {"formula": "CH4", "space_group": "I-43m", "share_of_atoms": 0.023, "formation_energy_eV_per_atom": -0.258, "structure_is_from": "the Materials Project"}], "energy_above_that_mixture_meV_per_atom": 152}, "measured": ["Measured at an unlisted temperature: a = 9.264 Å, b = 12.507 Å, c = 6.949 Å and β = 98.00° (Zhang et al., Acta Crystallographica E, 2006; COD 2208934). The relaxed volume is 5.6% smaller. In the measured cell, the relaxed fractional coordinates put every atom but H within 0.17 Å of its measured place, and every H within 0.29 Å. A measured place of H is often rough, above all where it was found with X-rays, which hardly see H and put it too near the atom that it is bonded to.", "Measured: volume 11.07 Å³/atom (273 K, diffraction)."], "notes_on_the_results": {"notes": ["DFT reaches this structure both by itself and after a learned potential has taken the relaxation's first steps. No distortion of lower symmetry was looked for, except any that an order of spins or orbitals brings, so the crystal may be unstable against one.", "Another state ties with parallel spins, which are shown by convention.", "The lowest orders that were compared lie within 1 meV per magnetic atom of each other, so in this method the crystal would order only below about 10 K, if at all, unless other pairs of spins couple more strongly.", "Its volume ends 6% smaller than in the measured structure from which it began. The calculation leaves out thermal and zero-point expansion.", "Through its 2 O and 3 Cl, Cu shares corners with 2 Cu (Cu–Cl–Cu 98°). That count leaves out N and C.", "The strongest bonds, judged by their lengths, form chains, and the shortest contact between those is H–H at 2.25 Å. Between atoms other than H it is C–O at 3.00 Å.", "The relaxed crystal is itself among the listed phases, one from the Materials Project, and the Materials Project or the COD lists a sample in its space group.", "The magnetic order is undecided, since the lowest states are too close to rank with confidence.", "The band gap is direct, at Γ. Both edges of the gap belong to the minority spin."]}, "run_times": {"relaxation_and_ground_state": ["The learned potential PET-MAD, first guess at the structure, which DFT may not use (72 atoms): 41 s on 4 vCPUs (AMD EPYC).", "r²SCAN+rVV10 single point, 17 runs: from 11 s (72 atoms, 12 k-points, light settings) to 25 s (144 atoms, 6 k-points, spin-polarised, light settings) on 16 vCPUs (AMD EPYC), summing to 5.7 min.", "r²SCAN+rVV10 relaxation, 6 runs (spin-polarised): from 47 s (72 atoms, 48 k-points, 2 steps) to 2.2 min (72 atoms, 60 k-points, 2 steps) on 16 vCPUs (AMD EPYC), summing to 7.2 min.", "r²SCAN+rVV10 single point with band energies, 2 runs (72 atoms, 60 k-points, spin-polarised): 54 s (bands at 5 k-points) and 65 s (bands at 48 k-points) on 16 vCPUs (AMD EPYC).", "Together these used 4.0 vCPU-hours."]}}